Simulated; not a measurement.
{"formula": "C6H12Cl4Hg2N4", "space_group": "Fddd", "property": "relaxed structure and formation energy", "method": {"name": "r²SCAN+rVV10", "program": "dft", "known_error": "On molecular and organic crystals with hydrogen in our tests, none with a Hubbard U, it put 14 formation energies 0.1 eV per atom below their measured enthalpies, and made volumes 5% too small, on average. Its competing phases and elements may have used any of our builds. Put on one zero, their energies agreed within 0.13 meV per atom in nine of ten, but about one magnetic run in fifty ended in another state."}, "notes": ["The values with spin–orbit coupling rest on a further run, with no atom moved. All the others leave it out.", "The hull is built from a list of measured and predicted phases of these elements, in the same method. Most of those were relaxed by a learned potential and then loosely by DFT, which in a few left the potential's cell as it was.", "The formation energy leaves out zero-point energy, which matters with so much hydrogen.", "An organic compound can lie far above the hull and still keep, since its bonds change only over high barriers.", "The groups are judged by their atoms' distances, and leave out bonds to metals.", "A label such as C1 counts that element's sites, in the structure's order.", "Our list of phases has no other structure of this formula, so none was compared.", "The gap in r²SCAN+rVV10 is typically 20 to 30% too narrow, by our tests."], "values": {"formation_energy_eV_per_atom": -0.248, "energy_above_hull_meV_per_atom": 260, "cohesive_energy_eV_per_atom": 3.83, "band_gap_eV": 2.78, "gap_is_direct": false, "least_direct_gap_eV": 2.82, "density_g_per_cm3": 3.64, "volume_Å3_per_atom": 11.14, "magnetic_order": "none", "formation_energy_with_spin_orbit_eV_per_atom": -0.247, "band_gap_with_spin_orbit_eV": 2.77, "least_direct_gap_with_spin_orbit_eV": 2.8, "covalent_groups_of_non_metals_per_formula_unit": {"C6H12N4": 1}, "dimensions_of_bonding": 2, "is_polar": false, "nearest_neighbours_Å": {"C–H": 1.09, "C–N": 1.47, "Hg–Cl": 2.39}, "neighbours": {"Hg": "4 Cl (2 at 2.39 and 2 at 3.03 Å, the nearest two 170° apart) and 2 N at 2.72 Å", "C1, C2 and C3": "2 H at 1.09 Å (109 to 110° apart) and 2 N at 1.47 to 1.48 Å (N–C–N 111 to 112°)", "N": "3 C (1 at 1.47 and 2 at 1.48 Å) and 1 Hg at 2.72 Å", "H1, H2 and H3": "1 C at 1.09 Å", "Cl": "2 Hg at 2.39 and 3.03 Å (100° apart)"}, "shortest_distances_of_other_pairs_Å": {"Hg–C": 3.36}, "lowest_mixture_of_other_formulas": [{"formula": "NH4Cl", "space_group": "P-43m", "share_of_atoms": 0.643, "formation_energy_eV_per_atom": -0.706, "structure_is_from": "the Materials Project"}, {"formula": "C", "share_of_atoms": 0.214}, {"formula": "HgCl", "space_group": "I4/mmm", "share_of_atoms": 0.071, "formation_energy_eV_per_atom": -0.738, "structure_is_from": "the Materials Project"}, {"formula": "N2", "space_group": "P4_2/mnm", "share_of_atoms": 0.036, "formation_energy_eV_per_atom": -0.047, "structure_is_from": "the Materials Project"}, {"formula": "Hg", "share_of_atoms": 0.036}], "energy_above_that_mixture_meV_per_atom": 260}, "measured": ["Measured at 123 K: a = 7.458 Å, b = 10.811 Å and c = 31.721 Å (Batten et al., Crystal Growth & Design, 2002; COD 4505781). The relaxed volume is 2.4% smaller. In the measured cell, the relaxed fractional coordinates put every atom but H within 0.05 Å of its measured place, and every H within 0.21 Å. A measured place of H is often rough, above all where it was found with X-rays, which hardly see H and put it too near the atom that it is bonded to.", "Measured: volume 11.42 Å³/atom (123 K, diffraction)."], "structure": {"origin_choice": 2, "cell": {"a": 7.467, "b": 10.718, "c": 31.183}, "sites": [["Hg", "16g", 0.125, 0.125, 0.2913], ["C", "16e", 0.3972, 0.125, 0.125], ["C", "16f", 0.125, 0.4682, 0.125], ["C", "16g", 0.125, 0.125, 0.5705], ["N", "32h", 0.0098, 0.045, 0.6527], ["H", "32h", 0.0634, 0.3164, 0.3954], ["H", "32h", 0.0408, 0.0661, 0.5502], ["H", "32h", 0.0406, 0.3402, 0.6453], ["Cl", "32h", 0.076, 0.2971, 0.0347]], "relaxed_in": "r²SCAN+rVV10", "before_relaxation": {"source": "a measured one from the Crystallography Open Database", "space_group": "Fddd", "origin_choice": 2, "cell": {"a": 7.458, "b": 10.811, "c": 31.721}, "sites": [["Hg", "16g", 0.125, 0.125, 0.2919], ["C", "16e", 0.3973, 0.125, 0.125], ["C", "16f", 0.125, 0.4692, 0.125], ["C", "16g", 0.125, 0.125, 0.5712], ["N", "32h", 0.009, 0.0447, 0.6525], ["H", "32h", 0.038, 0.318, 0.393], ["H", "32h", 0.041, 0.052, 0.554], ["H", "32h", 0.044, 0.335, 0.6407], ["Cl", "32h", 0.0806, 0.2998, 0.0351]]}}, "notes_on_the_results": {"notes": ["DFT reaches this structure both by itself and after a learned potential has taken the relaxation's first steps. No distortion of lower symmetry was looked for, except any that an order of spins or orbitals brings, so the crystal may be unstable against one.", "Through its 2 N and 4 Cl, Hg shares edges with 2 Hg. That count leaves out C.", "The strongest bonds, judged by their lengths, form layers, and the shortest contact between those is Hg–Cl at 3.03 Å.", "The formation energy is relative to solid Hg, graphite, N₂ molecules, H₂ molecules and Cl₂ molecules.", "The relaxed crystal is itself among the listed phases, and the Materials Project or the COD lists a sample in its space group.", "No moments survive from a start with parallel spins.", "The band gap is indirect, from a point near k = (0.38, 0.52, 0.16) to Γ. The least direct gap lies at Γ. Here k is in the reciprocal axes of the conventional cell."]}, "run_times": {"relaxation_and_ground_state": ["The learned potential PET-MAD, first guess at the structure, which DFT may not use (56 atoms): 26 s on 4 vCPUs (AMD EPYC).", "r²SCAN+rVV10 single point, 2 runs (56 atoms, 15 k-points, spin-polarised): 8 to 22 s each on 16 vCPUs.", "r²SCAN+rVV10 single point (56 atoms, 9 k-points): 13 s on 4 vCPUs (Intel Xeon).", "r²SCAN+rVV10 relaxation, 4 runs (56 atoms): from 9 s (9 k-points, 4 steps) to 27 s (15 k-points, 9 steps) on 16 vCPUs, summing to 65 s.", "r²SCAN+rVV10 single point with band energies, 3 runs (56 atoms, 15 k-points): from 11 s to 21 s (both of those: bands at 34 k-points) on 16 vCPUs, summing to 44 s.", "r²SCAN+rVV10+SOC single point with band energies (56 atoms, 9 k-points, bands at 10 k-points): 15 s on 16 vCPUs (AMD EPYC).", "Together these used 44 vCPU-minutes."]}}